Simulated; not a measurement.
{"formula": "MgTi2O5", "space_group": "Cmcm", "property": "band gap", "method": {"name": "HSE06, without phonons or spin–orbit coupling, but for the values that name the coupling", "program": "dft", "known_error": "In our tests on 35 oxides of early transition metals to which it gave over 4 eV, HSE06's gap was always wider than the measured one, mostly an edge of absorption, by 1.0 eV on average."}, "notes": ["Coordinates of k are in the reciprocal axes of the conventional cell."], "structure": {"cell": {"a": 3.728, "b": 9.724, "c": 10.015}, "sites": [["Mg", "4c", 0, 0.196, 0.25], ["Ti", "8f", 0, 0.1328, 0.5672], ["O", "4c", 0, 0.7833, 0.25], ["O", "8f", 0, 0.0465, 0.113], ["O", "8f", 0, 0.3137, 0.0623]], "relaxed_in": "r²SCAN", "starting_structure": "a calculated one from the Materials Project"}, "values": {"band_gap_eV": 4.48, "gap_type": "indirect", "valence_top_at": "Γ", "conduction_bottom_at": "zone-boundary point k = (0, 1, 0)", "least_direct_gap_eV": 4.54, "least_direct_gap_at": "Γ", "band_gap_with_spin_orbit_eV": 4.48}, "measured": ["Measured: band gap 3.6 eV (298 K).", "Measured: band gap 3.4 eV (pseudobrookite)."], "ground_state": {"method": "r²SCAN", "program": "dft", "energy_above_hull_meV_per_atom": 0, "band_gap_eV": 3.26, "magnetic_order": "none"}, "notes_on_the_results": {"notes": ["Spin–orbit coupling doesn't change the gap in r²SCAN on this structure, and so is taken not to change HSE06's."]}, "run_times": {"this_property": ["HSE06 single point with band energies (16 atoms, 30 k-points, bands at 3 k-points): 68 s on 16 vCPUs (Intel Xeon).", "r²SCAN+SOC single point with band energies (16 atoms, 48 k-points, with a search for the band edges): 2.4 min on 16 vCPUs (Intel Xeon).", "Together these used 56 vCPU-minutes.", "Of these, the runs added for a study of the band edges with spin–orbit coupling used 38 vCPU-minutes."]}}